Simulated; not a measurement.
{"formula": "NdSBr", "space_group": "P2_1/c", "property": "surface energy and band edges", "of": {"face": "(1 0 -1)", "termination": "Br, with Nd at 1.03 Å beneath it as cut"}, "method": {"name": "r²SCAN+rVV10 on a slab, with HSE06 for the band edges that are marked so", "program": "our DFT code", "known_error": "In our tests on ten faces, ionisation energies were on average 0.4 eV off in HSE06 and 0.8 in r²SCAN, and up to 1.1 and 1.7 too low (MgO), and seven faces' affinities 0.3 and 0.4 eV off on average, and up to 0.9 and 1.2; the surface energy is untested."}, "notes": ["The cut isn't flat, but goes round some atoms.", "The cut breaks 6.3 Nd–S (2.81 to 2.82 Å) and 3.1 Nd–Br (3.05 Å) bonds per nm², for the two new faces together.", "The band edges leave out the 4f levels of Nd, which may really lie in the gap and set the ionisation energy or the affinity.", "The slab is bare and stoichiometric. A learned potential (PET-OMat) chose its cut and starting positions, from which r²SCAN+rVV10 relaxed it, with its middle held. A reconstruction may have been missed.", "The remaining notes are on the crystal's structure and ground state.", "Nd is calculated as trivalent, with its 4f electrons held in the core, so their moment and levels are left out. Its PAW file is pslibrary's, regenerated with an added f projector that was set by agreement with VASP.", "The gap in r²SCAN+rVV10 is usually too narrow, but the 4f levels that are left out, above all Pr's and Tb's, can really lie inside a wide gap, and make the real one narrower still."], "structure": {"cell": {"a": 6.948, "b": 7.085, "c": 6.921, "beta": 99.15}, "sites": [["Nd", "4e", 0.1824, 0.036, 0.289], ["S", "4e", 0.0553, 0.7402, 0.5076], ["Br", "4e", 0.4137, 0.1126, 0.7154]], "relaxed_in": "r²SCAN+rVV10", "starting_structure": "a measured one from the Crystallography Open Database", "slab": {"atoms": 36, "thickness_A": 15.8, "surface_cell": {"a": 7.09, "b": 8.99, "gamma": 90.0}}}, "values": {"surface_energy_J_per_m2": 0.64, "ionisation_energy_eV": 6.15, "electron_affinity_eV": 3.23, "ionisation_energy_hse06_eV": 6.48, "electron_affinity_hse06_eV": 2.99, "gap_at_face_eV": 2.91, "tensile_surface_stress_averaged_over_directions_N_per_m": 0.4, "outer_atoms_move_out_from_slab_middle_A": {"Br": -0.17}}, "ground_state": {"method": "r²SCAN+rVV10", "program": "our DFT code", "energy_above_hull_meV_per_atom": 0, "magnetic_order_without_4f_moments": "none"}, "run_times": {"this_property": ["The learned potential PET-OMat, first guess at the structure, which DFT may not use (12 atoms): 7 s on 4 vCPUs (Intel Xeon).", "The learned potential PET-OMat, screening and relaxations of candidate slabs, 3 runs (at most 128 atoms): from 37 s (1 face) to 4.8 min (14 faces) on 16 vCPUs (AMD EPYC), summing to 6.5 min.", "Our DFT code, r²SCAN+rVV10 relaxation in a fixed cell, 7 runs (cell with vacuum): from 17 s (24 atoms, 9 k-points, 5 steps) to 33 s (24 atoms, 9 k-points, 10 steps) on 16 vCPUs (AMD EPYC), summing to 3.1 min.", "Our DFT code, r²SCAN+rVV10 single point, 7 runs: from 9 s (12 atoms, 45 k-points) to 28 s (24 atoms, 4 k-points, cell with vacuum) on 4 vCPUs (AMD EPYC), summing to 2.2 min.", "Our DFT code, r²SCAN+rVV10 single point, 6 runs (9 k-points, cell with vacuum): from 12 s (24 atoms) to 22 s (36 atoms) on 16 vCPUs (AMD EPYC), summing to 92 s.", "Our DFT code, r²SCAN+rVV10 single point with band energies, 3 runs (36 atoms, 9 k-points, cell with vacuum): from 35 s (bands at 16 k-points) to 49 s (bands at 20 k-points) on 16 vCPUs (AMD EPYC), summing to 2.1 min.", "Our DFT code, r²SCAN+rVV10 single point with band energies, 2 runs (12 atoms, bands at 1 k-point): 9 s (3×3×3 k-mesh) and 10 s (36 k-points) on 4 vCPUs (AMD EPYC).", "Our DFT code, HSE06 single point with band energies (12 atoms, 36 k-points, bands at 4 k-points): 2.5 min on 16 vCPUs (AMD EPYC).", "Our DFT code, HSE06 single point, 3 runs (24 atoms, 4 k-points, cell with vacuum): 3.0 to 7.9 min each on 16 vCPUs (AMD EPYC), summing to 18 min.", "Together these used 9.1 vCPU-hours.", "These runs were for 4 cuts of its faces together."]}}